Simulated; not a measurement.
{"property": "migration barrier, by several methods", "host": "HfZrO4", "host_structure": "ordered ferroelectric", "defect": "interstitial N", "charge": 3, "unpaired_electrons": 0, "definition": "The highest point of the lowest path that was found on which the guest can travel without end in at least one direction, counted from the defect's lowest form (a form is a relaxed local minimum), at a fixed charge and spin. As for diffusion in equilibrium, the path needn't pass through that form, though a guest that starts there has to get out of it first. The guest may take a host atom's site while that atom stays beside it (within 3.3 Å for the lowest form, unless the path has a lower one, and about 4.7 Å on the way, or 0.3 Å more in the larger cell). It leaves out the energy to form the defect, and any trapping at others. That path is r²SCAN's, for travel along [1 -1 0]. A rough first look in r²SCAN tried the charges +3, +1, −1 and −3. This one was taken as the lowest of those over part of the gap. It needn't be the stable one at a given Fermi level.", "in_every_method": "The structures are r²SCAN's, in fixed supercells on the host's r²SCAN lattice, and the other methods' values are at those. A method shares the doubts of those that it builds on. There is no zero-point, thermal or spin–orbit term, and the two functionals have no added dispersion term. The values are for supercells with no spin polarisation, and a state with opposite moments on two parts of the defect can be lower. A charged cell has a uniform background, and no correction, which would nearly cancel in a barrier.", "check_against_measurements": "The only measured barriers of interstitials in oxides were of H, Li and He in TiO₂, SnO₂ and In₂O₃. The methods agreed far better with each other than with those. The search can miss a lower form or path, which no later method would mend, and a measured barrier can include trapping or be along a harder direction.", "methods": [{"method": "r²SCAN", "program": "dft", "how": "Plane-wave PAW DFT, on the host's r²SCAN lattice, with the supercell fixed and all atoms free. Forms were relaxed from many starts and joined by climbing-image elastic bands, in r²SCAN at 420 eV, in 96 sites with one mean-value k-point. The search then went on from its low forms and hops in 240 sites with the Γ point. In all it took 148 relaxations and 148 bands in r²SCAN. r²SCAN's barrier is from single points on the deciding structures, at 520 eV with one mean-value k-point. Those runs were made earlier, and aren't among the times below.", "known_error": "It missed 5 measured barriers in oxides by 0.42 eV on average (at worst 1.16 too low).", "barrier_eV": 0.94}, {"method": "HSE06", "program": "dft", "how": "r²SCAN's value, plus the change from r²SCAN to HSE06 in self-consistent single points, in 96 sites at 520 eV with one mean-value k-point.", "known_error": "It missed 5 measured barriers in oxides by 0.44 eV on average (at worst 1.17 too low).", "barrier_eV": 1.22}, {"method": "RPA+ on r²SCAN's orbitals", "program": "dft", "how": "r²SCAN's value, plus the change from r²SCAN to exact exchange with random-phase correlation and a local short-range correction, evaluated once on r²SCAN's orbitals. That is for the whole cell of 96 sites at 500 eV, without the cores' correlation, at the one k-point (½, ½, 0).", "known_error": "It missed 5 measured barriers in oxides by 0.47 eV on average (at worst 1.16 too low). Another k-point moved its change by up to 0.24 eV in a test with a small gap, and by 0.03 or less in four others.", "barrier_eV": 1.12, "each_run_with_its_scf": ["37.9 minutes on 32 vCPUs, with 31 GiB", "41.1 minutes on 32 vCPUs, with 31 GiB"]}, {"method": "RPA+ on HSE06's orbitals", "program": "dft", "how": "HSE06's value, plus the change from HSE06 to exact exchange with random-phase correlation and a local short-range correction, evaluated once on HSE06's orbitals. That is for the whole cell of 96 sites at 500 eV, without the cores' correlation, at the one k-point (½, ½, 0).", "known_error": "It missed 5 measured barriers in oxides by 0.47 eV on average (at worst 1.16 too low). Other k-points moved its change by up to 0.05 eV in five hops in Si and Ge.", "barrier_eV": 1.15, "each_run_with_its_scf": ["60.4 minutes on 60 vCPUs, with 46 GiB", "54.3 minutes on 60 vCPUs, with 46 GiB"]}, {"method": "CCSD(T) embedded in RPA+", "program": "dft", "how": "The value in RPA+ on HSE06's orbitals, plus the change when coupled cluster with singles, doubles and perturbative triples replaces it for 50 electrons on and around 1 N and 6 O, in the same cell and at the same k-point. It keeps about 8 to 11 virtual natural orbitals for each occupied one, with an MP2 correction for more. The rest of the crystal stays in RPA+.", "known_error": "It missed 5 measured barriers in oxides by 0.46 eV on average (at worst 1.13 too low). A larger region or more virtual orbitals moved it by up to 0.03 eV in five simple closed-shell hops.", "barrier_eV": 1.19, "each_run_with_its_scf_and_rpa": ["115.1 minutes on 60 vCPUs, with 46 GiB", "124.9 minutes on 60 vCPUs, with 46 GiB"]}], "warnings_in_those_runs": {"correlation_precision": "With these settings, the correlated method runs partly below double precision."}, "structures": {"about": "r²SCAN's places in the smaller cell, in Å, of the atoms near the change, at the minimum and then at the saddle, where like atoms are paired by nearness. The saddle needn't lie beside the minimum, so the arrows needn't show a single hop, and an atom's periodic image may be nearer to the guest than the place that is shown. A star marks CCSD(T)'s region.", "unit_cell_ang": [[5.079, 0.0, 0.0], [0.0, 5.051, 0.0], [-0.016, 0.0, 5.266]], "supercell_ang": [[0.032, 0.0, -10.531], [0.016, -10.103, -5.266], [-10.141, 0.0, -5.266]], "atoms": ["N* 0.00 0.00 0.00 → 1.99 1.54 1.33", "O* 1.18 2.09 0.51 → 1.05 1.51 0.42", "O* 1.66 0.00 2.36 → 2.00 0.41 2.00", "O* 1.25 -0.61 -0.27 → 1.80 -0.85 -0.33", "O* -0.73 -0.15 -1.21 → -0.82 0.00 -1.63", "O* -0.63 -0.85 0.96 → -0.80 -0.71 1.01", "O* 3.71 2.00 0.27 → 3.59 1.82 0.34", "O 1.10 2.36 3.14 → 0.94 2.20 3.22", "Hf -0.11 1.13 1.96 → -0.46 1.03 1.99", "Zr 2.43 3.39 1.54 → 2.71 3.65 1.78", "Hf -0.22 -2.22 -0.83 → -0.15 -1.70 -0.78", "O -1.45 1.96 0.35 → -1.38 2.00 0.32", "O 3.66 2.34 2.91 → 3.67 2.31 3.01", "Zr 2.46 1.12 -1.14 → 2.45 0.84 -1.32", "O 1.62 4.39 -0.24 → 1.72 4.20 -0.13", "Zr 2.40 0.98 4.17 → 2.39 1.04 4.31", "Hf 4.92 0.98 1.85 → 4.94 0.91 1.92", "Zr -2.80 1.02 -1.04 → -2.67 1.01 -1.10", "O 4.06 -0.65 0.92 → 4.27 -0.79 1.00", "O 1.67 0.01 -2.84 → 1.69 -0.03 -2.99"]}, "run_times": ["r²SCAN single point, in the DFT code, 2 runs (97 atoms): 17 to 19 s each on 16 vCPUs (AMD EPYC).", "HSE06 single point, in the DFT code, 2 runs (97 atoms): 69 to 77 s each on 16 vCPUs (AMD EPYC).", "RPA+ single point on r²SCAN's orbitals, in the DFT code, 2 runs (97 atoms): 2,275 to 2,466 s each on 32 vCPUs (AMD EPYC).", "RPA+ single point on HSE06's orbitals, in the DFT code, with no result, 2 runs (97 atoms): 887 to 1,172 s each on 32 vCPUs (AMD EPYC).", "RPA+ single point on HSE06's orbitals, in the DFT code, 2 runs (97 atoms): 3,258 to 3,624 s each on 60 vCPUs (Intel Xeon).", "CCSD(T) within RPA+ single point on HSE06's orbitals, in the DFT code, with no result, 2 runs (97 atoms): 875 to 881 s each on 32 vCPUs (AMD EPYC).", "CCSD(T) within RPA+ single point on HSE06's orbitals, in the DFT code, 2 runs (97 atoms): 6,905 to 7,495 s each on 60 vCPUs (Intel Xeon)."]}